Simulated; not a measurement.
{"material": "amorphous Zr₃₉Al₃₄Ti₂₇ oxide", "family": "amorphous high-κ oxides", "design": {"base": "Zr", "second": "Al", "second_percent": 34, "third": "Ti", "third_percent": 27, "fourth": null, "fourth_percent": 0, "nitrogen": 0}, "nominal_atomic_percent": {"Al": 12.01, "O": 64.66, "Ti": 9.54, "Zr": 13.78}, "method": "The learned potential PET-MAD-S 1.6 cooled 6 melts of about 100 atoms (starting temperature 3500 to 4100 K) at 77 to 89 K/ps, with its pressure corrected to DFT's, to 45% of their starting temperature, and then to 300 K in a few ps. r²SCAN+rVV10 then relaxed each glass's atoms and volume at 0 K. Springs kept the hot anions from pairing. So fast a quench leaves more disorder than a real glass has, and the composition may really crystallise or unmix. VASP then calculated the cells in r²SCAN+rVV10 at one k-point, without spin. A cell counts as relaxed if no force is over 0.15 eV/Å. A learned potential proposes how the ions follow a strain or a field, and directions in which it slides are pinned. That can leave one cell's modulus a fifth too high. The moduli are Voigt's averages, an upper bound. Neighbours are counted within 1.32 times the cation's usual distance to its three nearest anions, and their means are over the cations. The mean bond length averages each kind of bond's median. The formation energy is from the elements' crystals and molecules, whose runs had their own cutoff and k-meshes, with no correction. The electrons' responses are plain r²SCAN's. The spectrum is of independent electrons on a finer mesh, with the empty bands raised by HSE06's shift. Tauc's line is fitted where α is 30,000 to 200,000 per cm, and no gap is given where it ends well below the cells' lowest transitions. The index is at 633 nm, from ε∞ in a finite field, with that spectrum's dispersion.", "check_against_measurements": {"summary": "Against measurements on dense films and bulk glasses of oxides and oxynitrides, this method's mean error, and its root-mean-square error in a change, were: density 1% low and 5% (45 cases); Young's modulus 18% low and 21% (29 cases); index 1% high and 3% (34 cases); dielectric constant κ 3% low and 37% (76 cases); Tauc gap 13% low and 23% (31 cases, and 1 with no value). Over amorphous materials of all sorts, they were 1% high and 2% for 50 bond lengths, and 1% high and 13% for 53 coordination numbers. No formation energy or thermal conductivity was compared.", "properties": {"density": {"bar": "met", "least_change_taken_as_resolved": "12%"}, "Young's modulus": {"bar": "missed, with an error in a change of 21% (23% among films), against a bar of 11% and 64% for predicting no change", "least_change_taken_as_resolved": "26%"}, "refractive index": {"bar": "missed, with an error in a change of 4.1% among films, against a bar of 3.5% and 19% for predicting no change", "least_change_taken_as_resolved": "7%"}, "dielectric constant κ": {"bar": "missed, with an error in a change of 37% (45% among films), against a bar of 15% and 90% for predicting no change", "least_change_taken_as_resolved": "57%"}, "Tauc gap": {"bar": "missed, with an error in a change of 23%, against a bar of 9% and 39% for predicting no change", "least_change_taken_as_resolved": "26%"}, "mean bond length": {"bar": "missed, with an error in a change of 2.7% among films, against a bar of 2% and 22% for predicting no change", "least_change_taken_as_resolved": "4%"}, "mean coordination number": {"bar": "missed, with an error in a change of 13% (15% among films), against a bar of 10% and 69% for predicting no change", "least_change_taken_as_resolved": "17%"}}}, "known_limit": "In the comparison with measurements, five of nine films with much La or Zr had a calculated κ of 1.6 to 1.8 times the measured one, though two of LaLuO₃ had a third too little. So a rise in κ that comes from adding either may not be real.", "density_g_per_cm3": {"mean": 4.388, "standard_error": 0.062, "cells": 6}, "youngs_modulus_gpa": {"mean": 130.526, "standard_error": 6.279, "cells": 6}, "refractive_index": {"mean": 2.117, "standard_error": 0.019, "cells": 4}, "static_dielectric_constant": {"mean": 20.664, "standard_error": 1.656, "cells": 4}, "tauc_gap_ev": {"mean": 4.229, "standard_error": 0.132, "cells": 4}, "mean_coordination": {"mean": 5.613, "standard_error": 0.085, "cells": 6}, "mean_bond_length_angstrom": {"mean": 1.99, "standard_error": 0.006, "cells": 6}, "formation_energy_ev_per_atom": {"mean": -3.41, "standard_error": 0.005, "cells": 6}, "reuss_lower_bound_on_youngs_modulus_gpa": 113.311, "neighbours": {"Al": {"O": {"number": 4.708, "median_distance_angstrom": 1.816}}, "O": {"Al": {"number": 0.874, "median_distance_angstrom": 1.816}, "Ti": {"number": 0.799, "median_distance_angstrom": 1.925}, "Zr": {"number": 1.394, "median_distance_angstrom": 2.137}}, "Ti": {"O": {"number": 5.439, "median_distance_angstrom": 1.925}}, "Zr": {"O": {"number": 6.518, "median_distance_angstrom": 2.137}}}, "spectrum": {"note": "Near and below the gap it includes the defect states that so fast a quench leaves.", "photon_energy_ev": [3.2, 3.7, 4.2, 4.7, 5.2, 5.7, 6.2, 6.7, 7.2], "epsilon_2": [0.0, 0.0, 0.02, 0.369, 1.334, 2.408, 3.138, 3.712, 4.315]}, "notes_on_the_results": {"remarks": ["HSE06's highest filled and lowest empty levels at Γ, which may be a defect's, lie 3.96, 4.35, 3.95, 4.64 eV apart in the cells. It puts the six levels on each side of the gap 1.24 eV further apart, on average, than r²SCAN does.", "Tauc's line is fitted to the cells' mean r²SCAN spectrum of independent electrons, raised by that much, where α is 30,000 to 200,000 cm⁻¹. α first reaches 10,000 cm⁻¹ at 4.45 eV and 100,000 cm⁻¹ at 5.05 eV.", "The cells' own indices are 2.111, 2.131, 2.158, 2.066, and those cells' mean density is 4.464 g/cm³."]}, "run_times": ["melt and quench on the learned potential PET-MAD-S 1.6 (with VASP's single points, to correct its pressure), 6 runs (99 to 102 atoms): 6,722 to 14,489 s each on 4 vCPUs (AMD EPYC).", "r²SCAN+rVV10 relaxation in VASP, 6 runs (99 to 102 atoms): 497 to 6,239 s each on 16 vCPUs (AMD EPYC, Intel Xeon).", "r²SCAN response to a field in VASP, 4 runs (99 to 102 atoms): 1,372 to 2,378 s each on 16 vCPUs (AMD EPYC).", "r²SCAN+rVV10 force constants in VASP, 4 runs (99 to 102 atoms): 709 to 1,114 s each on 16 vCPUs (AMD EPYC).", "r²SCAN+rVV10 elastic constants in VASP, 6 runs (99 to 102 atoms): 879 to 1,679 s each on 16 vCPUs (AMD EPYC, Intel Xeon).", "HSE06 levels in VASP, 4 runs (99 to 102 atoms): 200 to 403 s each on 16 vCPUs (AMD EPYC, Intel Xeon).", "r²SCAN optical spectrum in VASP, 4 runs (99 to 102 atoms): 783 to 857 s each on 16 vCPUs (AMD EPYC)."]}